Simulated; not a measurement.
{"formula": "FeP2", "space_group": "Pnnm", "property": "point defect", "of": {"defect": "N on P's site"}, "method": {"name": "HSE06 supercell at one k-point, with the atoms held where r²SCAN left them after a search in PBEsol, and corrected for its size", "program": "VASP 6.6.1, with our DFT code for the band gap and the permittivities, and pydefect 0.10.1 for the correction"}, "notes": ["Charges from +2 to −2 were calculated, in a supercell of 72 atoms whose images lie 9.9 Å apart. There, at one mean-value k-point, away from Γ, VASP relaxed 16 defect structures with PBEsol, and then, with r²SCAN, the best at each charge that the defect held. A relaxation stops, often at its first step in the second functional, once it is predicted to gain under 4 meV more in the first or 8 meV in the second, and that gain is counted. One that runs out of steps may have up to 50 meV left. The size correction (after Kumagai and Oba) uses a static permittivity of 27 to 37 by axis.", "An electron that might trap itself beside it wasn't sought. Only the nearest neighbours are listed, so longer bonds may be left out.", "HSE06 may make the gap of a non-magnetic compound of Fe far too wide, as it does pyrite's by over 1 eV, so levels may lie nearer one edge or both than is given."], "caution": "Some of these results are doubtful; see the notes after them.", "structure": {"cell": {"a": 4.928, "b": 5.633, "c": 2.718}, "sites": [["Fe", "2a", 0, 0, 0], ["P", "4g", 0.1713, 0.3692, 0]], "relaxed_in": "r²SCAN", "starting_structure": "a calculated one from the Materials Project"}, "values": {"host_band_gap_eV": 1.57, "stable_charges": null, "transition_levels": [{"charges": "+1/0", "above_valence_band_eV": null, "below_conduction_band_eV": null}]}, "ground_state": {"method": "r²SCAN", "program": "our DFT code", "energy_above_hull_meV_per_atom": 0, "magnetic_order": "none"}, "notes_on_the_results": {"notes": ["VASP then ran HSE06 on four of the defect's structures and on the perfect cell, with the atoms held. Those are the states that were stable in r²SCAN or might become so, and the hybrid hasn't tested any other charge. The valence-band top is the perfect cell's highest level, moved by r²SCAN's step from its k-point to the true top, and the gap of 1.6 eV is HSE06's by our DFT code.", "As the Fermi level rises through the gap, the defect's charge seems to go from +1 to 0. (+1/0) isn't settled: at a charge of 0, a further electron may well be held like the one before it, but this method can't show by how much. It isn't known whether the defect can turn negative.", "Counting from the valence-band top, the study from r²SCAN's energies, in the same gap, has (+1/0) at 0.70 eV.", "At a charge of +1, with one unpaired electron, it has 3 P at 1.81 to 2.74 Å and 3 Fe at 2.06 to 2.36 Å, where P had 3 Fe at 2.24 Å and 3 P at 2.24 to 2.72 Å.", "At a charge of +1, HSE06 leaves a force of 1.2 eV/Å, net of any in the perfect cell, on an atom, so that state might gain up to some tenths of an eV by relaxing.", "At a charge of +1 the host's own atoms have taken moments in the hybrid, which the runs without spin lack. That can make it far too stable, so these levels and energies can't be trusted.", "These further numbers aren't settled. By HSE06's own states, at +1, 0 and −2, (+1/0) lies 0.60 eV inside the conduction band.", "The remaining notes are on the crystal's structure and ground state.", "At its size, the gap in r²SCAN is typically 20 to 40% too narrow, by our tests, and can be under half the real one."], "on_the_method": {"known_error": "This sort of defect wasn't checked systematically, but donors' levels deeper than 0.1 eV were 0.3 eV from measured ones on average, and anion vacancies' 0.5 eV."}}, "run_times": {"this_property": ["Our DFT code, r²SCAN single point (6 atoms, 108 k-points): 5 s on 4 vCPUs (AMD EPYC).", "Our DFT code, HSE06 single point with band energies (6 atoms, 250 k-points, bands at 5 k-points): 66 s on 16 vCPUs (AMD EPYC).", "Our DFT code, r²SCAN single point with band energies (6 atoms, 270 k-points, bands at 4 k-points): 5 s on 4 vCPUs (AMD EPYC).", "Our DFT code, r²SCAN DFPT Γ-point phonons, permittivity and Born charges with their ground state (6 atoms, 320 k-points, further k-points of its own for the field's response): 24 s on 16 vCPUs (AMD EPYC).", "pydefect, finite-size charge corrections, 32 runs: 2 to 5 s each on 4 vCPUs, summing to 90 s.", "Its runs, timed or not, include those on the perfect crystal, and the semilocal search for the defect's structures."]}}